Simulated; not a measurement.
{"formula": "In6S7", "space_group": "P2_1/m", "property": "electronic permittivity and Born charges", "method": {"name": "HSE06 perturbation theory, with the ions held, on the structure from r²SCAN", "program": "dft", "known_error": "In our tests of HSE06 on 19 crystals without moments, the electronic permittivity was typically 2% from the measured one, and at worst 35% too low."}, "notes": ["The structure's stability wasn't tested in HSE06."], "caution": "Some of these results are doubtful; see the notes after them.", "values": {"electronic_permittivity": null, "refractive_index": null, "principal_refractive_indices": null, "birefringence": null, "reflectance_below_the_gap": null, "electronic_polarisability_Å3_per_formula_unit": null, "electronic_permittivity_tensor": null, "born_charges_e": null}, "structure": {"cell": {"a": 9.168, "b": 3.906, "c": 17.388, "beta": 101.98}, "sites": [["In", "2e", 0.0238, 0.25, 0.1035], ["In", "2e", 0.0711, 0.25, 0.6238], ["In", "2e", 0.327, 0.25, 0.969], ["In", "2e", 0.4718, 0.25, 0.7769], ["In", "2e", 0.6442, 0.25, 0.4531], ["In", "2e", 0.8172, 0.25, 0.6875], ["S", "2e", 0.1163, 0.25, 0.8485], ["S", "2e", 0.1671, 0.25, 0.4971], ["S", "2e", 0.2381, 0.25, 0.2285], ["S", "2e", 0.5371, 0.25, 0.0894], ["S", "2e", 0.5583, 0.25, 0.5898], ["S", "2e", 0.7511, 0.25, 0.324], ["S", "2e", 0.8314, 0.25, 0.9675]], "relaxed_in": "r²SCAN", "starting_structure": "a measured one from the Crystallography Open Database"}, "ground_state": {"method": "r²SCAN", "program": "dft", "energy_above_hull_meV_per_atom": 23, "magnetic_order": "none"}, "notes_on_the_results": {"notes": ["The numbers that follow are only as calculated, and are too unsure to count as results. The response to a field didn't converge with the k-points of our usual mesh, and no finer one was run.", "Electronic permittivity ε∞, with the ions held: 7.75 along b, and from 7.54 to 8.04 in the plane of a and c, with a mean of 7.78. Well below the gap and above the vibrations, the mean gives a refractive index of 2.789, and the birefringence is 0.090.", "Born charges in e, as means over directions, with their range over an element's sites: In +2.47 to +3.84, S −2.94 to −2.29.", "Where the gap without exact exchange is narrow or closed, as it is here, HSE06's electronic permittivity can be far off.", "The remaining notes are on the crystal's structure and ground state.", "In r²SCAN, a gap as narrow as this crystal's is often half the real one, or less."]}, "run_times": {"this_property": ["HSE06 single point (26 atoms, 12 k-points): 4.2 min on 16 vCPUs (Intel Xeon).", "HSE06 DFPT permittivity and Born charges with their ground state (26 atoms, 12 k-points): 40 min on 16 vCPUs (AMD EPYC).", "Together these used 12 vCPU-hours."]}}